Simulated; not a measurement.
{"material": "monolayer WSSe (Se side down) on Cu(100)", "family": "contacts to monolayer semiconductors", "design": {"channel": "Se-down-WSSe", "contact": "Cu", "face": "(100)"}, "system": "monolayer WSSe (Se side down) on Cu(100)", "channel": "WSSe (Se side down)", "contact": "Cu", "contact_structure": "fcc", "contact_face": "(100)", "method": "One unstrained sheet on a slab of the contact, relaxed in r²SCAN+rVV10 by our DFT code, with 0.1 eV of Gaussian smearing, from a structure that the learned potential PET-MAD had chosen and relaxed. The free sheet's HSE06 band edges, with spin–orbit shifts from r²SCAN in VASP, are placed by the electrostatic potential at the sheet's innermost atoms. The values are the cells' weighted mean.", "check_against_measurements": {"summary": "Against published spectra of 18 monolayers on clean conductors (such as those of Bruix et al.), hole barriers were 0.20 eV off (root mean square, and 0.64 at worst), and the change from one channel to another 0.13 eV off, while three monolayer transistors' electron barriers (Xing et al. and Liu et al.) were 0.16 to 0.63 eV under the calculated ones. The change from one contact to another is much less sure: in those spectra it was 0.23 eV off, no better than predicting no change (0.20), and in devices, mostly of thicker flakes that were calculated as one sheet, it was 0.34 eV off against 0.42, a gain that rests on one laboratory's series, with only 5 of 14 large calculated changes measured at half their size or more. One more measured contact gave no result, as its relaxation didn't settle. A later comparison, with one spectrum each of MoSSe, WSSe, PtTe₂, phosphorene, arsenene and PbI₂ (such as that of Sakano et al.), was worse: their hole barriers were 0.38 eV off (0.73 for phosphorene), and a change of channel 0.41 eV, against 0.73 for predicting none. Beyond those, only the dichalcogenides of Mo and W, PtSe₂, InSe and GaSe were compared. The other properties, the metallic compounds and most of the other contacts weren't.", "properties": {"electron barrier": {"bar": "missed, with an error of 0.23 eV in a change of contact in spectra, against 0.20 for predicting no change, though it met the bar in devices and, over all the spectra, for a change of channel", "least_change_taken_as_resolved": "0.45 eV"}, "hole barrier": {"bar": "missed, with an error of 0.23 eV in a change of contact in spectra, against 0.20 for predicting no change, though it met the bar in devices and, over all the spectra, for a change of channel", "least_change_taken_as_resolved": "0.45 eV"}}, "failed": {"a barrier's change between two contacts, against spectra": "an error in a change of 0.23 eV, against a bar of 0.40 and 0.20 for predicting no change, though it beat that against devices"}}, "limits": "This is an ideal, clean and static contact to an undoped sheet, unlike a metal that is evaporated straight onto one. The free sheet's edges are moved rigidly, which leaves out the contact's screening of the gap and the mixing of their states. Barriers read from transistors can be far lower. Only pure Fe, Co and Ni have spin, and no charge density wave is looked for, though a contact's free top layer can relax into one. The sheet can shift one thin slab's work function by up to about 0.3 eV.", "notes": ["its edges are moved with the potential at its middle, so once carriers enter a band that lies on one side, the barriers can be off by about 0.3 eV"], "caution": "Some of these results are doubtful; see the notes after them.", "definitions": "The electron barrier is the sheet's conduction edge less the Fermi level, and the hole barrier the Fermi level less its valence edge. The spacing is between the two facing planes of atoms. The work of separation parts the two without letting either relax.", "free_sheet": {"structure": "Janus 2H", "lattice_A": [3.233, 3.233], "ionisation_energy_eV": 5.216, "electron_affinity_eV": 3.286}, "values": {"electron_barrier_eV": 0.849, "hole_barrier_eV": 1.081, "work_function_of_slab_underside_eV": 4.664, "vacuum_level_change_on_adding_sheet_eV": 0.196, "rigid_work_of_separation_J_per_m2": 0.836, "spacing_between_outer_planes_A": 2.481}, "cells": [{"contact_thickness": "5 planes", "contact_strains": [0.0049, -0.0054], "area_A2": 126.73, "weight": 0.5, "values": {"electron_barrier_eV": 0.859, "hole_barrier_eV": 1.071, "work_function_of_slab_underside_eV": 4.637, "vacuum_level_change_on_adding_sheet_eV": 0.239, "rigid_work_of_separation_J_per_m2": 0.851, "spacing_between_outer_planes_A": 2.481}, "largest_force_eV_per_A": 0.031, "structure_from_learned_potential": {"cell_A": [[0.0, 5.6, 0.0], [-22.631, 0.0, 0.0], [0.0, 0.0, 26.801]], "symbols": ["W", "S", "Se", "W", "S", "Se", "W", "S", "Se", "W", "S", "Se", "W", "S", "Se", "W", "S", "Se", "W", "S", "Se", "W", "S", "Se", "W", "S", "Se", "W", "S", "Se", "W", "S", "Se", "W", "S", "Se", "W", "S", "Se", "W", "S", "Se", "Cu", "Cu", "Cu", "Cu", "Cu", "Cu", "Cu", "Cu", "Cu", "Cu", "Cu", "Cu", "Cu", "Cu", "Cu", "Cu", "Cu", "Cu", "Cu", "Cu", "Cu", "Cu", "Cu", "Cu", "Cu", "Cu", "Cu", "Cu", "Cu", "Cu", "Cu", "Cu", "Cu", "Cu", "Cu", "Cu", "Cu", "Cu", "Cu", "Cu", "Cu", "Cu", "Cu", "Cu", "Cu", "Cu", "Cu", "Cu", "Cu", "Cu", "Cu", "Cu", "Cu", "Cu", "Cu", "Cu", "Cu", "Cu", "Cu", "Cu", "Cu", "Cu", "Cu", "Cu", "Cu", "Cu", "Cu", "Cu", "Cu", "Cu", "Cu", "Cu", "Cu", "Cu", "Cu", "Cu", "Cu", "Cu", "Cu", "Cu", "Cu", "Cu", "Cu", "Cu", "Cu", "Cu", "Cu", "Cu", "Cu", "Cu", "Cu", "Cu", "Cu", "Cu", "Cu", "Cu", "Cu", "Cu", "Cu", "Cu"], "positions_A": [[-41.584, 5.612, 18.215], [-41.589, 7.478, 19.749], [-41.58, 7.473, 16.515], [-43.206, 8.4, 18.209], [-43.211, 10.269, 19.741], [-43.195, 10.26, 16.516], [-38.352, 5.617, 18.238], [-38.369, 7.48, 19.774], [-38.323, 7.488, 16.537], [-39.966, 8.416, 18.219], [-39.978, 10.278, 19.759], [-39.953, 10.297, 16.528], [-35.124, 5.599, 18.259], [-35.131, 7.467, 19.796], [-35.123, 7.47, 16.568], [-36.739, 8.408, 18.253], [-36.749, 10.276, 19.789], [-36.724, 10.271, 16.558], [-31.91, 5.581, 18.263], [-31.908, 7.448, 19.801], [-31.904, 7.444, 16.562], [-33.516, 8.394, 18.26], [-33.521, 10.256, 19.801], [-33.509, 10.266, 16.554], [-28.679, 5.57, 18.252], [-28.669, 7.436, 19.789], [-28.697, 7.438, 16.554], [-30.295, 8.371, 18.262], [-30.288, 10.241, 19.797], [-30.306, 10.234, 16.573], [-25.446, 5.569, 18.225], [-25.43, 7.439, 19.759], [-25.46, 7.425, 16.532], [-27.066, 8.366, 18.238], [-27.051, 10.234, 19.775], [-27.077, 10.228, 16.545], [-22.199, 5.594, 18.203], [-22.197, 7.457, 19.74], [-22.201, 7.468, 16.516], [-23.823, 8.384, 18.211], [-23.81, 10.249, 19.748], [-23.841, 10.25, 16.514], [-2.229, 4.484, 14.099], [-1.118, 2.229, 14.07], [0.002, -0.006, 14.068], [-4.506, 3.4, 14.085], [-3.377, 1.152, 14.109], [-7.908, 4.488, 14.126], [-6.746, 2.232, 14.107], [-5.631, 0.006, 14.068], [-10.185, 3.368, 14.074], [-9.047, 1.155, 14.113], [-13.604, 4.488, 14.119], [-12.457, 2.218, 14.122], [-11.301, -0.022, 14.1], [-15.854, 3.338, 14.078], [-14.749, 1.124, 14.095], [-19.269, 4.477, 14.087], [-18.13, 2.224, 14.101], [-16.999, 5.558, 14.107], [-21.506, 3.356, 14.077], [-20.368, 1.124, 14.074], [-1.697, 0.56, 12.345], [-0.566, 3.92, 12.345], [-22.065, 1.68, 12.345], [-3.96, 5.04, 12.345], [-2.829, 2.8, 12.345], [-7.355, 0.56, 12.345], [-6.224, 3.92, 12.345], [-5.092, 1.68, 12.345], [-9.618, 5.04, 12.345], [-8.487, 2.8, 12.345], [-13.013, 0.56, 12.345], [-11.881, 3.92, 12.345], [-10.75, 1.68, 12.345], [-15.276, 5.04, 12.345], [-14.144, 2.8, 12.345], [-18.67, 0.56, 12.345], [-17.539, 3.92, 12.345], [-16.407, 1.68, 12.345], [-20.934, 5.04, 12.345], [-19.802, 2.8, 12.345], [-1.132, 2.24, 10.546], [-22.631, 0.0, 10.546], [-21.499, 3.36, 10.546], [-3.395, 1.12, 10.546], [-2.263, 4.48, 10.546], [-6.789, 2.24, 10.546], [-5.658, 0.0, 10.546], [-4.526, 3.36, 10.546], [-9.052, 1.12, 10.546], [-7.921, 4.48, 10.546], [-12.447, 2.24, 10.546], [-11.316, 0.0, 10.546], [-10.184, 3.36, 10.546], [-14.71, 1.12, 10.546], [-13.579, 4.48, 10.546], [-18.105, 2.24, 10.546], [-16.973, 0.0, 10.546], [-15.842, 3.36, 10.546], [-20.368, 1.12, 10.546], [-19.236, 4.48, 10.546], [-0.566, 3.92, 8.738], [-22.065, 1.68, 8.738], [-20.934, 5.04, 8.738], [-2.829, 2.8, 8.738], [-1.697, 0.56, 8.738], [-6.224, 3.92, 8.738], [-5.092, 1.68, 8.738], [-3.96, 5.04, 8.738], [-8.487, 2.8, 8.738], [-7.355, 0.56, 8.738], [-11.881, 3.92, 8.738], [-10.75, 1.68, 8.738], [-9.618, 5.04, 8.738], [-14.144, 2.8, 8.738], [-13.013, 0.56, 8.738], [-17.539, 3.92, 8.738], [-16.407, 1.68, 8.738], [-15.276, 5.04, 8.738], [-19.802, 2.8, 8.738], [-18.67, 0.56, 8.738], [0.0, 0.0, 7.0], [-21.499, 3.36, 7.0], [-20.368, 1.12, 7.0], [-2.263, 4.48, 7.0], [-1.132, 2.24, 7.0], [-5.658, 0.0, 7.0], [-4.526, 3.36, 7.0], [-3.395, 1.12, 7.0], [-7.921, 4.48, 7.0], [-6.789, 2.24, 7.0], [-11.316, 0.0, 7.0], [-10.184, 3.36, 7.0], [-9.052, 1.12, 7.0], [-13.579, 4.48, 7.0], [-12.447, 2.24, 7.0], [-16.973, 0.0, 7.0], [-15.842, 3.36, 7.0], [-14.71, 1.12, 7.0], [-19.236, 4.48, 7.0], [-18.105, 2.24, 7.0]]}, "structure_after_dft": {"cell_A": [[0.0, 5.6, 0.0], [-22.631, 0.0, 0.0], [0.0, 0.0, 26.801]], "symbols": ["W", "S", "Se", "W", "S", "Se", "W", "S", "Se", "W", "S", "Se", "W", "S", "Se", "W", "S", "Se", "W", "S", "Se", "W", "S", "Se", "W", "S", "Se", "W", "S", "Se", "W", "S", "Se", "W", "S", "Se", "W", "S", "Se", "W", "S", "Se", "Cu", "Cu", "Cu", "Cu", "Cu", "Cu", "Cu", "Cu", "Cu", "Cu", "Cu", "Cu", "Cu", "Cu", "Cu", "Cu", "Cu", "Cu", "Cu", "Cu", "Cu", "Cu", "Cu", "Cu", "Cu", "Cu", "Cu", "Cu", "Cu", "Cu", "Cu", "Cu", "Cu", "Cu", "Cu", "Cu", "Cu", "Cu", "Cu", "Cu", "Cu", "Cu", "Cu", "Cu", "Cu", "Cu", "Cu", "Cu", "Cu", "Cu", "Cu", "Cu", "Cu", "Cu", "Cu", "Cu", "Cu", "Cu", "Cu", "Cu", "Cu", "Cu", "Cu", "Cu", "Cu", "Cu", "Cu", "Cu", "Cu", "Cu", "Cu", "Cu", "Cu", "Cu", "Cu", "Cu", "Cu", "Cu", "Cu", "Cu", "Cu", "Cu", "Cu", "Cu", "Cu", "Cu", "Cu", "Cu", "Cu", "Cu", "Cu", "Cu", "Cu", "Cu", "Cu", "Cu", "Cu", "Cu", "Cu", "Cu"], "positions_A": [[-41.574, 5.621, 18.264], [-41.585, 7.489, 19.788], [-41.557, 7.486, 16.544], [-43.194, 8.409, 18.25], [-43.208, 10.277, 19.773], [-43.172, 10.269, 16.525], [-38.34, 5.624, 18.295], [-38.364, 7.488, 19.826], [-38.31, 7.493, 16.567], [-39.953, 8.427, 18.274], [-39.973, 10.289, 19.806], [-39.935, 10.31, 16.556], [-35.122, 5.608, 18.318], [-35.127, 7.474, 19.848], [-35.122, 7.48, 16.602], [-36.732, 8.415, 18.314], [-36.745, 10.284, 19.841], [-36.713, 10.274, 16.593], [-31.908, 5.582, 18.322], [-31.906, 7.45, 19.85], [-31.907, 7.437, 16.598], [-33.513, 8.397, 18.316], [-33.52, 10.258, 19.853], [-33.513, 10.272, 16.593], [-28.682, 5.571, 18.291], [-28.664, 7.436, 19.824], [-28.71, 7.444, 16.58], [-30.298, 8.374, 18.314], [-30.282, 10.244, 19.839], [-30.318, 10.233, 16.6], [-25.444, 5.571, 18.264], [-25.423, 7.443, 19.785], [-25.464, 7.423, 16.548], [-27.065, 8.367, 18.277], [-27.048, 10.235, 19.805], [-27.081, 10.228, 16.559], [-22.19, 5.598, 18.235], [-22.191, 7.462, 19.764], [-22.187, 7.477, 16.519], [-23.819, 8.385, 18.243], [-23.8, 10.252, 19.77], [-23.84, 10.255, 16.531], [-2.23, 4.48, 14.084], [-1.116, 2.225, 14.055], [-0.005, -0.004, 14.053], [-4.51, 3.402, 14.073], [-3.378, 1.157, 14.095], [-7.902, 4.493, 14.119], [-6.742, 2.226, 14.106], [-5.628, 0.004, 14.057], [-10.177, 3.375, 14.067], [-9.051, 1.163, 14.111], [-13.611, 4.487, 14.12], [-12.454, 2.216, 14.122], [-11.298, -0.024, 14.093], [-15.854, 3.344, 14.065], [-14.739, 1.131, 14.083], [-19.268, 4.47, 14.077], [-18.142, 2.217, 14.099], [-17.0, 5.564, 14.1], [-21.512, 3.36, 14.064], [-20.377, 1.12, 14.052], [-1.697, 0.56, 12.329], [-0.566, 3.92, 12.329], [-22.065, 1.68, 12.329], [-3.96, 5.04, 12.329], [-2.829, 2.8, 12.329], [-7.355, 0.56, 12.329], [-6.224, 3.92, 12.329], [-5.092, 1.68, 12.329], [-9.618, 5.04, 12.329], [-8.487, 2.8, 12.329], [-13.013, 0.56, 12.329], [-11.881, 3.92, 12.329], [-10.75, 1.68, 12.329], [-15.276, 5.04, 12.329], [-14.144, 2.8, 12.329], [-18.67, 0.56, 12.329], [-17.539, 3.92, 12.329], [-16.407, 1.68, 12.329], [-20.934, 5.04, 12.329], [-19.802, 2.8, 12.329], [-1.132, 2.24, 10.526], [-22.631, 0.0, 10.526], [-21.499, 3.36, 10.526], [-3.395, 1.12, 10.526], [-2.263, 4.48, 10.526], [-6.789, 2.24, 10.526], [-5.658, 0.0, 10.526], [-4.526, 3.36, 10.526], [-9.052, 1.12, 10.526], [-7.921, 4.48, 10.526], [-12.447, 2.24, 10.526], [-11.316, 0.0, 10.526], [-10.184, 3.36, 10.526], [-14.71, 1.12, 10.526], [-13.579, 4.48, 10.526], [-18.105, 2.24, 10.526], [-16.973, 0.0, 10.526], [-15.842, 3.36, 10.526], [-20.368, 1.12, 10.526], [-19.236, 4.48, 10.526], [-0.566, 3.92, 8.731], [-22.065, 1.68, 8.731], [-20.934, 5.04, 8.731], [-2.829, 2.8, 8.731], [-1.697, 0.56, 8.731], [-6.224, 3.92, 8.731], [-5.092, 1.68, 8.731], [-3.96, 5.04, 8.731], [-8.487, 2.8, 8.731], [-7.355, 0.56, 8.731], [-11.881, 3.92, 8.731], [-10.75, 1.68, 8.731], [-9.618, 5.04, 8.731], [-14.144, 2.8, 8.731], [-13.013, 0.56, 8.731], [-17.539, 3.92, 8.731], [-16.407, 1.68, 8.731], [-15.276, 5.04, 8.731], [-19.802, 2.8, 8.731], [-18.67, 0.56, 8.731], [0.0, 0.0, 6.998], [-21.499, 3.36, 6.998], [-20.368, 1.12, 6.998], [-2.263, 4.48, 6.998], [-1.132, 2.24, 6.998], [-5.658, 0.0, 6.998], [-4.526, 3.36, 6.998], [-3.395, 1.12, 6.998], [-7.921, 4.48, 6.998], [-6.789, 2.24, 6.998], [-11.316, 0.0, 6.998], [-10.184, 3.36, 6.998], [-9.052, 1.12, 6.998], [-13.579, 4.48, 6.998], [-12.447, 2.24, 6.998], [-16.973, 0.0, 6.998], [-15.842, 3.36, 6.998], [-14.71, 1.12, 6.998], [-19.236, 4.48, 6.998], [-18.105, 2.24, 6.998]]}}, {"contact_thickness": "6 planes", "contact_strains": [0.0049, -0.0054], "area_A2": 126.73, "weight": 0.5, "values": {"electron_barrier_eV": 0.838, "hole_barrier_eV": 1.092, "work_function_of_slab_underside_eV": 4.69, "vacuum_level_change_on_adding_sheet_eV": 0.153, "rigid_work_of_separation_J_per_m2": 0.821, "spacing_between_outer_planes_A": 2.48}, "largest_force_eV_per_A": 0.032, "structure_from_learned_potential": {"cell_A": [[0.0, 5.6, 0.0], [-22.631, 0.0, 0.0], [0.0, 0.0, 28.6]], "symbols": ["W", "S", "Se", "W", "S", "Se", "W", "S", "Se", "W", "S", "Se", "W", "S", "Se", "W", "S", "Se", "W", "S", "Se", "W", "S", "Se", "W", "S", "Se", "W", "S", "Se", "W", "S", "Se", "W", "S", "Se", "W", "S", "Se", "W", "S", "Se", "Cu", "Cu", "Cu", "Cu", "Cu", "Cu", "Cu", "Cu", "Cu", "Cu", "Cu", "Cu", "Cu", "Cu", "Cu", "Cu", "Cu", "Cu", "Cu", "Cu", "Cu", "Cu", "Cu", "Cu", "Cu", "Cu", "Cu", "Cu", "Cu", "Cu", "Cu", "Cu", "Cu", "Cu", "Cu", "Cu", "Cu", "Cu", "Cu", "Cu", "Cu", "Cu", "Cu", "Cu", "Cu", "Cu", "Cu", "Cu", "Cu", "Cu", "Cu", "Cu", "Cu", "Cu", "Cu", "Cu", "Cu", "Cu", "Cu", "Cu", "Cu", "Cu", "Cu", "Cu", "Cu", "Cu", "Cu", "Cu", "Cu", "Cu", "Cu", "Cu", "Cu", "Cu", "Cu", "Cu", "Cu", "Cu", "Cu", "Cu", "Cu", "Cu", "Cu", "Cu", "Cu", "Cu", "Cu", "Cu", "Cu", "Cu", "Cu", "Cu", "Cu", "Cu", "Cu", "Cu", "Cu", "Cu", "Cu", "Cu", "Cu", "Cu", "Cu", "Cu", "Cu", "Cu", "Cu", "Cu", "Cu", "Cu", "Cu", "Cu", "Cu", "Cu", "Cu", "Cu", "Cu", "Cu", "Cu", "Cu"], "positions_A": [[-41.586, 5.612, 20.012], [-41.591, 7.478, 21.546], [-41.581, 7.474, 18.312], [-43.208, 8.4, 20.005], [-43.213, 10.269, 21.538], [-43.196, 10.261, 18.313], [-38.353, 5.618, 20.036], [-38.371, 7.481, 21.572], [-38.324, 7.489, 18.336], [-39.967, 8.417, 20.016], [-39.98, 10.279, 21.557], [-39.954, 10.298, 18.326], [-35.126, 5.6, 20.058], [-35.133, 7.468, 21.595], [-35.124, 7.471, 18.367], [-36.74, 8.409, 20.051], [-36.751, 10.277, 21.587], [-36.725, 10.272, 18.357], [-31.912, 5.582, 20.063], [-31.909, 7.449, 21.6], [-31.906, 7.444, 18.362], [-33.517, 8.395, 20.059], [-33.522, 10.256, 21.6], [-33.51, 10.267, 18.354], [-28.68, 5.57, 20.051], [-28.67, 7.436, 21.588], [-28.699, 7.438, 18.353], [-30.296, 8.371, 20.06], [-30.289, 10.241, 21.596], [-30.308, 10.235, 18.372], [-25.447, 5.568, 20.022], [-25.431, 7.439, 21.557], [-25.462, 7.425, 18.33], [-27.068, 8.366, 20.036], [-27.052, 10.234, 21.573], [-27.079, 10.228, 18.342], [-22.201, 5.594, 19.999], [-22.199, 7.458, 21.537], [-22.203, 7.468, 18.312], [-23.825, 8.384, 20.008], [-23.812, 10.249, 21.544], [-23.843, 10.25, 18.311], [-2.228, 4.484, 15.896], [-1.118, 2.229, 15.866], [0.002, -0.006, 15.864], [-4.505, 3.4, 15.882], [-3.377, 1.153, 15.906], [-7.907, 4.488, 15.922], [-6.745, 2.232, 15.904], [-5.63, 0.006, 15.864], [-10.185, 3.368, 15.87], [-9.047, 1.156, 15.91], [-13.604, 4.488, 15.917], [-12.458, 2.218, 15.919], [-11.301, -0.023, 15.896], [-15.855, 3.338, 15.874], [-14.749, 1.123, 15.892], [-19.269, 4.477, 15.883], [-18.13, 2.224, 15.898], [-16.999, 5.557, 15.904], [-21.506, 3.356, 15.874], [-20.368, 1.124, 15.87], [-1.697, 0.56, 14.139], [-0.566, 3.92, 14.139], [-22.065, 1.68, 14.139], [-3.96, 5.04, 14.139], [-2.829, 2.8, 14.139], [-7.355, 0.56, 14.139], [-6.224, 3.92, 14.139], [-5.092, 1.68, 14.139], [-9.618, 5.04, 14.139], [-8.487, 2.8, 14.139], [-13.013, 0.56, 14.139], [-11.881, 3.92, 14.139], [-10.75, 1.68, 14.139], [-15.276, 5.04, 14.139], [-14.144, 2.8, 14.139], [-18.67, 0.56, 14.139], [-17.539, 3.92, 14.139], [-16.407, 1.68, 14.139], [-20.934, 5.04, 14.139], [-19.802, 2.8, 14.139], [-1.132, 2.24, 12.341], [-22.631, 0.0, 12.341], [-21.499, 3.36, 12.341], [-3.395, 1.12, 12.341], [-2.263, 4.48, 12.341], [-6.789, 2.24, 12.341], [-5.658, 0.0, 12.341], [-4.526, 3.36, 12.341], [-9.052, 1.12, 12.341], [-7.921, 4.48, 12.341], [-12.447, 2.24, 12.341], [-11.316, 0.0, 12.341], [-10.184, 3.36, 12.341], [-14.71, 1.12, 12.341], [-13.579, 4.48, 12.341], [-18.105, 2.24, 12.341], [-16.973, 0.0, 12.341], [-15.842, 3.36, 12.341], [-20.368, 1.12, 12.341], [-19.236, 4.48, 12.341], [-0.566, 3.92, 10.546], [-22.065, 1.68, 10.546], [-20.934, 5.04, 10.546], [-2.829, 2.8, 10.546], [-1.697, 0.56, 10.546], [-6.224, 3.92, 10.546], [-5.092, 1.68, 10.546], [-3.96, 5.04, 10.546], [-8.487, 2.8, 10.546], [-7.355, 0.56, 10.546], [-11.881, 3.92, 10.546], [-10.75, 1.68, 10.546], [-9.618, 5.04, 10.546], [-14.144, 2.8, 10.546], [-13.013, 0.56, 10.546], [-17.539, 3.92, 10.546], [-16.407, 1.68, 10.546], [-15.276, 5.04, 10.546], [-19.802, 2.8, 10.546], [-18.67, 0.56, 10.546], [0.0, 0.0, 8.74], [-21.499, 3.36, 8.74], [-20.368, 1.12, 8.74], [-2.263, 4.48, 8.74], [-1.132, 2.24, 8.74], [-5.658, 0.0, 8.74], [-4.526, 3.36, 8.74], [-3.395, 1.12, 8.74], [-7.921, 4.48, 8.74], [-6.789, 2.24, 8.74], [-11.316, 0.0, 8.74], [-10.184, 3.36, 8.74], [-9.052, 1.12, 8.74], [-13.579, 4.48, 8.74], [-12.447, 2.24, 8.74], [-16.973, 0.0, 8.74], [-15.842, 3.36, 8.74], [-14.71, 1.12, 8.74], [-19.236, 4.48, 8.74], [-18.105, 2.24, 8.74], [-22.065, 1.68, 7.0], [-20.934, 5.04, 7.0], [-19.802, 2.8, 7.0], [-1.697, 0.56, 7.0], [-0.566, 3.92, 7.0], [-5.092, 1.68, 7.0], [-3.96, 5.04, 7.0], [-2.829, 2.8, 7.0], [-7.355, 0.56, 7.0], [-6.224, 3.92, 7.0], [-10.75, 1.68, 7.0], [-9.618, 5.04, 7.0], [-8.487, 2.8, 7.0], [-13.013, 0.56, 7.0], [-11.881, 3.92, 7.0], [-16.407, 1.68, 7.0], [-15.276, 5.04, 7.0], [-14.144, 2.8, 7.0], [-18.67, 0.56, 7.0], [-17.539, 3.92, 7.0]]}, "structure_after_dft": {"cell_A": [[0.0, 5.6, 0.0], [-22.631, 0.0, 0.0], [0.0, 0.0, 28.6]], "symbols": ["W", "S", "Se", "W", "S", "Se", "W", "S", "Se", "W", "S", "Se", "W", "S", "Se", "W", "S", "Se", "W", "S", "Se", "W", "S", "Se", "W", "S", "Se", "W", "S", "Se", "W", "S", "Se", "W", "S", "Se", "W", "S", "Se", "W", "S", "Se", "Cu", "Cu", "Cu", "Cu", "Cu", "Cu", "Cu", "Cu", "Cu", "Cu", "Cu", "Cu", "Cu", "Cu", "Cu", "Cu", "Cu", "Cu", "Cu", "Cu", "Cu", "Cu", "Cu", "Cu", "Cu", "Cu", "Cu", "Cu", "Cu", "Cu", "Cu", "Cu", "Cu", "Cu", "Cu", "Cu", "Cu", "Cu", "Cu", "Cu", "Cu", "Cu", "Cu", "Cu", "Cu", "Cu", "Cu", "Cu", "Cu", "Cu", "Cu", "Cu", "Cu", "Cu", "Cu", "Cu", "Cu", "Cu", "Cu", "Cu", "Cu", "Cu", "Cu", "Cu", "Cu", "Cu", "Cu", "Cu", "Cu", "Cu", "Cu", "Cu", "Cu", "Cu", "Cu", "Cu", "Cu", "Cu", "Cu", "Cu", "Cu", "Cu", "Cu", "Cu", "Cu", "Cu", "Cu", "Cu", "Cu", "Cu", "Cu", "Cu", "Cu", "Cu", "Cu", "Cu", "Cu", "Cu", "Cu", "Cu", "Cu", "Cu", "Cu", "Cu", "Cu", "Cu", "Cu", "Cu", "Cu", "Cu", "Cu", "Cu", "Cu", "Cu", "Cu", "Cu", "Cu", "Cu", "Cu", "Cu"], "positions_A": [[-41.575, 5.621, 20.058], [-41.587, 7.489, 21.581], [-41.557, 7.487, 18.338], [-43.196, 8.409, 20.043], [-43.21, 10.276, 21.566], [-43.174, 10.269, 18.319], [-38.341, 5.626, 20.091], [-38.367, 7.489, 21.621], [-38.31, 7.495, 18.363], [-39.954, 8.428, 20.069], [-39.975, 10.29, 21.6], [-39.935, 10.311, 18.351], [-35.123, 5.61, 20.115], [-35.129, 7.475, 21.644], [-35.123, 7.482, 18.399], [-36.734, 8.417, 20.111], [-36.747, 10.285, 21.637], [-36.714, 10.276, 18.39], [-31.91, 5.583, 20.118], [-31.907, 7.45, 21.646], [-31.91, 7.438, 18.394], [-33.514, 8.399, 20.113], [-33.521, 10.259, 21.649], [-33.515, 10.273, 18.39], [-28.684, 5.571, 20.086], [-28.666, 7.436, 21.618], [-28.713, 7.444, 18.375], [-30.3, 8.374, 20.109], [-30.283, 10.244, 21.634], [-30.321, 10.233, 18.395], [-25.445, 5.57, 20.056], [-25.425, 7.442, 21.578], [-25.467, 7.423, 18.341], [-27.067, 8.367, 20.071], [-27.05, 10.234, 21.598], [-27.084, 10.228, 18.353], [-22.191, 5.597, 20.028], [-22.193, 7.461, 21.557], [-22.189, 7.477, 18.313], [-23.82, 8.385, 20.036], [-23.803, 10.251, 21.562], [-23.842, 10.255, 18.324], [-2.232, 4.481, 15.879], [-1.116, 2.225, 15.849], [-0.004, -0.004, 15.849], [-4.512, 3.403, 15.868], [-3.379, 1.159, 15.89], [-7.904, 4.494, 15.915], [-6.744, 2.226, 15.901], [-5.628, 0.004, 15.852], [-10.178, 3.376, 15.862], [-9.053, 1.164, 15.907], [-13.61, 4.487, 15.916], [-12.453, 2.215, 15.918], [-11.299, -0.024, 15.89], [-15.854, 3.344, 15.861], [-14.738, 1.131, 15.878], [-19.265, 4.469, 15.871], [-18.139, 2.216, 15.895], [-16.998, 5.563, 15.897], [-21.51, 3.361, 15.86], [-20.376, 1.119, 15.846], [-1.697, 0.56, 14.122], [-0.566, 3.92, 14.122], [-22.065, 1.68, 14.122], [-3.96, 5.04, 14.122], [-2.829, 2.8, 14.122], [-7.355, 0.56, 14.122], [-6.224, 3.92, 14.122], [-5.092, 1.68, 14.122], [-9.618, 5.04, 14.122], [-8.487, 2.8, 14.122], [-13.013, 0.56, 14.122], [-11.881, 3.92, 14.122], [-10.75, 1.68, 14.122], [-15.276, 5.04, 14.122], [-14.144, 2.8, 14.122], [-18.67, 0.56, 14.122], [-17.539, 3.92, 14.122], [-16.407, 1.68, 14.122], [-20.934, 5.04, 14.122], [-19.802, 2.8, 14.122], [-1.132, 2.24, 12.324], [-22.631, 0.0, 12.324], [-21.499, 3.36, 12.324], [-3.395, 1.12, 12.324], [-2.263, 4.48, 12.324], [-6.789, 2.24, 12.324], [-5.658, 0.0, 12.324], [-4.526, 3.36, 12.324], [-9.052, 1.12, 12.324], [-7.921, 4.48, 12.324], [-12.447, 2.24, 12.324], [-11.316, 0.0, 12.324], [-10.184, 3.36, 12.324], [-14.71, 1.12, 12.324], [-13.579, 4.48, 12.324], [-18.105, 2.24, 12.324], [-16.973, 0.0, 12.324], [-15.842, 3.36, 12.324], [-20.368, 1.12, 12.324], [-19.236, 4.48, 12.324], [-0.566, 3.92, 10.534], [-22.065, 1.68, 10.534], [-20.934, 5.04, 10.534], [-2.829, 2.8, 10.534], [-1.697, 0.56, 10.534], [-6.224, 3.92, 10.534], [-5.092, 1.68, 10.534], [-3.96, 5.04, 10.534], [-8.487, 2.8, 10.534], [-7.355, 0.56, 10.534], [-11.881, 3.92, 10.534], [-10.75, 1.68, 10.534], [-9.618, 5.04, 10.534], [-14.144, 2.8, 10.534], [-13.013, 0.56, 10.534], [-17.539, 3.92, 10.534], [-16.407, 1.68, 10.534], [-15.276, 5.04, 10.534], [-19.802, 2.8, 10.534], [-18.67, 0.56, 10.534], [0.0, 0.0, 8.744], [-21.499, 3.36, 8.744], [-20.368, 1.12, 8.744], [-2.263, 4.48, 8.744], [-1.132, 2.24, 8.744], [-5.658, 0.0, 8.744], [-4.526, 3.36, 8.744], [-3.395, 1.12, 8.744], [-7.921, 4.48, 8.744], [-6.789, 2.24, 8.744], [-11.316, 0.0, 8.744], [-10.184, 3.36, 8.744], [-9.052, 1.12, 8.744], [-13.579, 4.48, 8.744], [-12.447, 2.24, 8.744], [-16.973, 0.0, 8.744], [-15.842, 3.36, 8.744], [-14.71, 1.12, 8.744], [-19.236, 4.48, 8.744], [-18.105, 2.24, 8.744], [-22.065, 1.68, 7.007], [-20.934, 5.04, 7.007], [-19.802, 2.8, 7.007], [-1.697, 0.56, 7.007], [-0.566, 3.92, 7.007], [-5.092, 1.68, 7.007], [-3.96, 5.04, 7.007], [-2.829, 2.8, 7.007], [-7.355, 0.56, 7.007], [-6.224, 3.92, 7.007], [-10.75, 1.68, 7.007], [-9.618, 5.04, 7.007], [-8.487, 2.8, 7.007], [-13.013, 0.56, 7.007], [-11.881, 3.92, 7.007], [-16.407, 1.68, 7.007], [-15.276, 5.04, 7.007], [-14.144, 2.8, 7.007], [-18.67, 0.56, 7.007], [-17.539, 3.92, 7.007]]}}], "notes_on_the_results": {"notes": ["the sheet is polar, so its ionisation energy and affinity are those of the side that faces the contact; on the free sheet's far side the vacuum level differs from that side's by +0.71 eV, in r²SCAN", "some of the sheet's atoms lie about a bond's length from the contact's, so mixed states may lie in its gap"]}, "run_times": ["starting structure from the learned potential PET-MAD, 2 runs (142 to 162 atoms): 92 to 94 s each on 16 vCPUs (AMD EPYC, Intel Xeon).", "r²SCAN+rVV10 relaxation in our DFT code, 2 runs (142 to 162 atoms): 843 to 977 s each on 60 vCPUs (AMD EPYC).", "r²SCAN+rVV10 single point in our DFT code, 2 runs (142 to 162 atoms): 372 to 510 s each on 60 vCPUs (AMD EPYC, Intel Xeon).", "r²SCAN+rVV10 single points on the whole and its two parts in our DFT code, 2 runs (142 to 162 atoms): 475 to 573 s each on 60 vCPUs (AMD EPYC, Intel Xeon)."]}